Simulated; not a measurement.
{"formula": "CaCuSF", "space_group": "P4/nmm", "property": "point defect", "of": {"defect": "interstitial H"}, "method": {"name": "HSE06 supercell at one k-point, with the atoms held where r²SCAN left them after a search in PBEsol, and corrected for its size", "program": "VASP 6.6.1, with our DFT code for the band gap and the permittivities, and pydefect 0.10.1 for the correction", "known_error": "Hydrogen's levels were 0.09 eV from measured ones on average in eight semiconductors."}, "notes": ["Charges from +1 to −1 were calculated, in a supercell of 64 atoms whose images lie 10.7 Å apart. There, at one mean-value k-point, away from Γ, VASP relaxed twelve defect structures with PBEsol, and then, with r²SCAN, the best at each charge that the defect held. A relaxation stops, often at its first step in the second functional, once it is predicted to gain under 4 meV more in the first or 8 meV in the second, and that gain is counted. One that runs out of steps may have up to 50 meV left. The size correction (after Kumagai and Oba) uses a static permittivity of 12.2 to 14.8 by axis.", "Only its likeliest places were calculated, so a lower one may have been missed. Only the nearest neighbours are listed, so longer bonds may be left out.", "The remaining notes are on the crystal's structure and ground state.", "r²SCAN puts Cu's and Ag's filled d levels too high, so such a compound's gap is typically 0.6 to 1.1 eV too narrow, and can close."], "caution": "Some of these results are doubtful; see the notes after them.", "structure": {"origin_choice": 2, "cell": {"a": 3.784, "c": 8.382}, "sites": [["Ca", "2c", 0.25, 0.25, 0.3402], ["Cu", "2a", 0.75, 0.25, 0], ["S", "2c", 0.25, 0.25, 0.8247], ["F", "2b", 0.75, 0.25, 0.5]], "relaxed_in": "r²SCAN", "starting_structure": "a calculated one, made by putting other elements into a structure from the Materials Project or the Crystallography Open Database and relaxing it with the learned potential PET-OMat"}, "values": {"host_band_gap_eV": 2.9, "stable_charges": [1, -1], "further_charges_may_be_stable": true, "transition_levels": [{"charges": "+1/-1", "above_valence_band_eV": 1.35, "below_conduction_band_eV": 1.54}]}, "ground_state": {"method": "r²SCAN", "program": "our DFT code", "energy_above_hull_meV_per_atom": 3, "magnetic_order": "none"}, "notes_on_the_results": {"notes": ["VASP then ran HSE06 on three of the defect's structures and on the perfect cell, with the atoms held. Those are the states that were stable in r²SCAN or might become so, and the hybrid hasn't tested any other charge. The valence-band top is the perfect cell's highest level, moved by r²SCAN's step from its k-point to the true top, and the gap of 2.9 eV is HSE06's by our DFT code.", "As the Fermi level rises through the gap, the defect's charge goes from +1 to −1. (+1/−1) lies 1.35 eV above the valence-band top and 1.54 eV below the conduction-band bottom. It takes more than one electron at once, but there the charge 0 lies 0.04 eV higher, so near that a negative U isn't shown.", "Counting from the valence-band top, the study from r²SCAN's energies, in the same gap, has (+1/0) at 1.21 eV; (0/−1) at 1.57 eV.", "At a charge of +1, it has 1 S at 1.36 Å. At a charge of −1, it has 4 Cu at 1.81 to 2.11 Å and 1 Ca at 2.10 Å.", "HSE06 often makes so wide a gap too narrow, by a few tenths of an eV or, in the widest, by over 2 eV, so levels may lie further from one edge or both than is given, and one just inside the true gap may be missed."]}, "run_times": {"this_property": ["Our DFT code, r²SCAN single point (8 atoms, 72 k-points): 7 s on 4 vCPUs (AMD EPYC).", "Our DFT code, HSE06 single point (8 atoms, 72 k-points): 14 s on 16 vCPUs (AMD EPYC).", "Our DFT code, r²SCAN single point with band energies (8 atoms, 144 k-points, bands at 4 k-points): 9 s on 4 vCPUs (AMD EPYC).", "Our DFT code, r²SCAN DFPT Γ-point phonons, permittivity and Born charges with their ground state (8 atoms, 128 k-points, further k-points of its own for the field's response): 27 s on 16 vCPUs (AMD EPYC).", "pydefect, finite-size charge corrections, 14 runs: 1 to 3 s each on 4 vCPUs, summing to 26 s.", "Its runs, timed or not, include those on the perfect crystal, and the semilocal search for the defect's structures."]}}